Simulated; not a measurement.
{"formula": "GaSn", "space_group": "Pm-3m", "property": "optical response and colour of a metal", "method": {"name": "r²SCAN", "program": "dft", "known_error": "In our tests on 21 metals, its reflectance near 633 nm missed the measured one by 4 percentage points in the median, but by 19 to 28 in copper, TiN and AuAl₂, and in an earlier test by 38 in VN."}, "notes": ["The spectrum is that of independent particles, without local fields or spin–orbit coupling. The free electrons' damping isn't calculated, but taken as 0.1 eV. The transitions between bands are smeared by 0.1 eV, and their lifetimes, which would smooth peaks and dips, are left out.", "A reflectance is a flat surface's at normal incidence, and the colour is that of its mirror reflection in daylight. They and ε are means over polarisations. The film is free-standing and has that mean ε, and the sunlight is AM1.5G. The sphere is far smaller than the wavelength, and a value for a range is a mean over photon energy. The dip is the lowest clear local minimum from 390 to 750 nm, and its place is only rough.", "The lowest plasmon is taken as the first energy at which ε₁ rises through zero with an ε₂ under 2, or under 5 if that zero is sharp. The strongest peak of energy loss can lie far higher. Over 8 eV ε₁ often grazes zero, so the plasmon can be many eV wide, and another zero could have counted. Its energy hasn't been tested against measurement.", "The remaining notes are on the crystal's structure and ground state.", "r²SCAN puts grey tin, the reference for Sn, about 0.1 eV per atom too far below white tin, the metal (against the real difference in Mehl et al., arXiv:2010.07168). So a metal's formation energy can be about 0.1 eV too high for each Sn atom, as our fit to measured intermetallics also finds, with a wide scatter. That changes its energy above the hull only where elemental Sn is a competing phase."], "structure": {"cell": {"a": 3.574}, "sites": [["Ga", "1a", 0, 0, 0], ["Sn", "1b", 0.5, 0.5, 0.5]], "relaxed_in": "r²SCAN", "starting_structure": "a calculated one from the Alexandria database"}, "values": {"unscreened_plasma_energy_of_free_electrons_eV": 11.62, "lowest_plasmon_eV": 13.46, "interband_onset_eV": null, "reflectance_percent": {"450 nm": 91, "550 nm": 91, "633 nm": 88, "650 nm": 87}, "permittivity_at_633_nm": {"ε1": -51, "ε2": 28}, "dip_in_reflectance": {"wavelength_nm": 720, "reflectance_percent": 85}, "interband_ε2": {"0.5 eV": 59, "0.75 eV": 56, "1 eV": 38, "1.25 eV": 48, "1.5 eV": 24, "2 eV": 25, "3 eV": 5.0, "5 eV": 1.0}, "plasmonic_quality_−ε1/ε2_at_633_nm": 1.8, "colour_CIELAB": {"L*": 96, "a*": -1, "b*": -1, "C*": 1}, "sunlight_absorbed_by_an_opaque_piece_percent": 9, "daylight_through_a_10_nm_film_percent": 9, "absorption_of_a_small_sphere_in_water_um2_per_um3": {"400 to 700 nm": 2.7, "700 to 1350 nm": 0.92}, "mean_interband_ε2_from_800_to_2500_nm": 43}, "ground_state": {"method": "r²SCAN", "program": "dft", "energy_above_hull_meV_per_atom": 231, "magnetic_order": "none"}, "notes_on_the_results": {"notes": ["With the transitions between bands, the lowest plasmon lies at 13.46 eV, where the mean ε₁ rises through zero and ε₂, with the free electrons' part, is 0.11.", "The mean ε₂ of the transitions between bands is already over 1 at 0.3 eV, the lowest energy that is looked at, so no onset is given. A clear window, in which it stays under 1 just above the plasmon, is looked for only where the plasmon lies under 5 eV.", "The absorption of a small sphere of it in water has no strong, clear peak between 0.5 and 5 eV, but rises to 34 μm² per μm³ by 5 eV. The sphere's plasmon needs ε₁ near −3.5 and a small ε₂."]}, "run_times": {"this_property": ["r²SCAN single point with independent-particle optics (2 atoms, 1,372 k-points, 30 bands, k·p interpolation between the k-points): 21 s on 4 vCPUs (AMD EPYC)."]}}